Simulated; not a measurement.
{"formula": "K2OsO2(OH)4", "space_group": "I4/mmm", "property": "effective masses", "method": {"name": "r²SCAN without spin–orbit coupling or phonons, as the bare bands' conductivity masses, averaged over each edge's carriers at 300 K", "program": "The DFT code and BoltzTraP2 26.3.1"}, "notes": ["A carrier's mass is the harmonic mean over directions.", "The distance to the next band is the least at one k-point, among the states within 0.1 eV of the edge.", "Spin–orbit coupling on its heavy atoms can change the masses markedly.", "Values are capped at 50 mₑ. A heavier mass is only rough, and the interpolation's noise can make it far too light.", "Coordinates of k are in the reciprocal axes of the conventional cell."], "caution": "Some of these results are doubtful; see the notes after them.", "values": {"electron_mass_mₑ": 3.0, "electron_masses_by_direction_mₑ": {"in the ab plane": 2.5, "along c": 4.5}, "electron_density_of_states_mass_mₑ": 7.5, "effective_density_of_conduction_states_at_300_K_per_cm3": 5.2e+20, "conduction_bottom_at": "zone-boundary point k = (0.5, 0.5, 0)", "distance_to_the_next_conduction_band_eV": 0.0, "hole_mass_mₑ": 3.8, "hole_masses_by_direction_mₑ": {"in the ab plane": 2.6, "along c": "over 50"}, "hole_density_of_states_mass_mₑ": 9.4, "effective_density_of_valence_states_at_300_K_per_cm3": 7.3e+20, "valence_top_at": "zone-boundary point k = (0.5, 0.5, 0)", "distance_to_the_next_valence_band_eV": 1.85}, "structure": {"cell": {"a": 6.366, "c": 6.841}, "sites": [["K", "4d", 0, 0.5, 0.25], ["Os", "2a", 0, 0, 0], ["O", "4e", 0, 0, 0.2594], ["O", "8h", 0.2198, 0.2198, 0], ["H", "8h", 0.3261, 0.3261, 0]], "relaxed_in": "r²SCAN", "starting_structure": "a calculated one from the Materials Project"}, "ground_state": {"method": "r²SCAN", "program": "dft", "energy_above_hull_meV_per_atom": 250, "magnetic_order": "none"}, "notes_on_the_results": {"notes": ["Holes, whose edge lies at the zone-boundary point k = (0.5, 0.5, 0): 2.57 mₑ in the ab plane and 150 along c, with a harmonic mean of 3.82. Their density-of-states mass, with all bands and valleys, is 9.45 mₑ. At the edge's own wavevector, the next band lies 2.04 eV lower. Among the states within 0.1 eV of the edge, that vertical distance falls to about 1.85 eV.", "With spin–orbit coupling the conduction bottom is at Γ, so the electrons' masses may differ from these.", "The gap of these bands, 0.47 eV, is well under HSE06's with spin–orbit coupling, 1.87, but HSE06 can overstate the gaps of such compounds, so either may be the nearer.", "The remaining notes are on the crystal's structure and ground state.", "In r²SCAN, a gap as narrow as this crystal's is often half the real one, or less."], "on_the_method": {"known_error": "We have no test on bands as narrow as its holes', whose masses depend strongly on the functional, and whose real carriers often hop as small polarons."}}, "run_times": {"this_property": ["r²SCAN single point with band energies (13 atoms, 192 k-points, bands at 46 k-points): 8 s on 4 vCPUs (AMD EPYC).", "r²SCAN single point with band energies, 4 runs (13 atoms, 192 k-points): from 8 s (bands at 217 k-points) to 9 s (bands at 320 k-points) on 16 vCPUs (AMD EPYC), summing to 35 s.", "BoltzTraP2, band interpolation and Boltzmann transport (13 atoms, 3 bands, 492 irreducible k-points): 6 s on 4 vCPUs (AMD EPYC).", "Together these used 10 vCPU-minutes."]}}